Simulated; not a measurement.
{"formula": "Np2Se", "space_group": "P-3m1", "property": "relaxed structure and formation energy", "method": {"name": "r²SCAN", "program": "dft", "known_error": "On compounds of Pa to Cm in our tests, with or without rVV10, it missed over 50 measured formation enthalpies by 0.07 to 0.08 eV per atom and 147 volumes by 2.2% on average."}, "notes": ["A learned potential took the relaxation's first steps, and DFT finished it. No distortion of lower symmetry was looked for, except any that an order of spins or orbitals brings, so the crystal may be unstable against one.", "The hull is built from a list of measured and predicted phases of these elements, in the same method. Most of those were relaxed by a learned potential and then loosely by DFT, which in a few left the potential's cell as it was.", "In our tests the cohesive energies of Th to Cm missed by up to 1 eV per atom.", "The formation energy is relative to α-Np and trigonal Se.", "A partly filled 5f shell has several states in r²SCAN, and a calculation can end in one that is up to 0.1 eV per atom above the lowest, with another gap and another ranking of the magnetic orders. In our tests, r²SCAN's volumes for metals with moments on uranium, plutonium or americium ran from 6% too small to 15% too large.", "The moments on neptunium are the spins alone, without the orbital moment, which opposes the spin and is usually as large or larger. The real moments on neptunium, and their order, may be quite different, and in many such metals they vanish.", "Neptunium has no stable isotope, so this crystal is radioactive.", "DFT can miss strong correlation in the 5f bands of neptunium, so the real states at the Fermi level may be quite different."], "caution": "Some of these results are doubtful; see the notes after them.", "values": {"formation_energy_eV_per_atom": -1.054, "energy_above_hull_meV_per_atom": 151, "cohesive_energy_eV_per_atom": 4.8, "band_gap_eV": 0.0, "states_at_fermi_level_per_eV_per_atom": null, "unenhanced_sommerfeld_coefficient_mJ_per_K2_per_mol_of_atoms": null, "density_g_per_cm3": 15.41, "volume_Å3_per_atom": 19.87, "magnetic_order": "antiferromagnetic", "kind_of_order_is_decided_in_this_method": true, "net_moment_μB_per_formula_unit": 0.0, "formation_energy_with_spin_orbit_eV_per_atom": -1.01, "band_gap_with_spin_orbit_eV": 0.0, "states_at_fermi_level_with_spin_orbit_per_eV_per_atom": null, "dimensions_of_bonding": 3, "is_polar": false, "nearest_neighbours_Å": {"Np–Np": 2.46, "Np–Se": 2.9}, "neighbours": {"Np": "9 Np (3 at 2.46 and 6 at 3.56 Å) and 3 Se at 2.90 Å", "Se": "6 Np at 2.90 Å [SeNp₆ octahedron, angles 76 to 104°]"}, "lowest_mixture_of_other_formulas": [{"formula": "NpSe", "space_group": "Fm-3m", "share_of_atoms": 0.667, "formation_energy_eV_per_atom": -1.807, "structure_is_from": "the Materials Project"}, {"formula": "Np", "share_of_atoms": 0.333}], "energy_above_that_mixture_meV_per_atom": 151}, "structure": {"cell": {"a": 3.563, "c": 5.422}, "sites": [["Np", "2d", "1/3", "2/3", 0.376], ["Se", "1a", 0, 0, 0]], "relaxed_in": "r²SCAN", "before_relaxation": {"source": "a calculated one, made by putting other elements into a structure from the Materials Project or the Crystallography Open Database and relaxing it with the learned potential PET-OMat", "space_group": "P-3m1", "cell": {"a": 3.567, "c": 5.343}, "sites": [["Np", "2d", "1/3", "2/3", 0.3779], ["Se", "1a", 0, 0, 0]]}}, "notes_on_the_results": {"notes": ["The values with spin–orbit coupling rest on a further run, with no atom moved and the spins started along c. All the others leave it out. With Pa to Cm we haven't tested the coupling's effect on the formation energy against measurement, and it can differ much between functionals and between programs. The states vary steeply with energy near the Fermi level, so their average can be far from the density at that level itself.", "Through its 3 Se, Np shares edges with 3 Np, and corners with 9 Np (Np–Se–Np 76 to 180°).", "Another structure of this formula, one from OQMD in space group P6_3/mmc, is level with the crystal, and its volume is about 2% smaller.", "Only some starts reach its moments, and DFT often gives such a metal moments that the real one lacks, so this one's may not be real.", "Spin–orbit coupling takes its largest spin moment from 1.50 to 0.93 μB.", "No value is given for the states at the Fermi level or the Sommerfeld coefficient, since the states vary too steeply with energy there for an average to describe them."]}, "run_times": {"relaxation_and_ground_state": ["r²SCAN single point, 17 runs: from 11 s (3 atoms, 700 k-points, light settings) to 6.2 min (6 atoms, 350 k-points, spin-polarised, light settings) on 4 vCPUs (Intel Xeon), summing to 32 min.", "r²SCAN single point, 6 runs (6 atoms, spin-polarised, light settings): from 10 s (400 k-points) to 4.5 min (350 k-points) on 16 vCPUs, summing to 12 min.", "r²SCAN relaxation, 5 runs (3 atoms, 756 k-points): from 33 s (7 steps) to 3.8 min (spin-polarised, 7 steps) on 4 vCPUs (Intel Xeon), summing to 9.2 min.", "r²SCAN relaxation, 2 runs (3 atoms): 19 s (4,500 k-points, 5 steps) and 5.8 min (3,600 k-points, spin-polarised, 6 steps) on 16 vCPUs.", "r²SCAN single point with band energies (3 atoms, 3,600 k-points, bands at 348 k-points, spin-polarised): 2.2 min on 16 vCPUs (Intel Xeon).", "r²SCAN single point with density of states (3 atoms, 2,816 k-points, spin-polarised): 33 s on 16 vCPUs (AMD EPYC).", "r²SCAN+SOC single point with density of states (3 atoms, 2,816 k-points): 10 min on 16 vCPUs (Intel Xeon).", "Together these used 11 vCPU-hours."]}}